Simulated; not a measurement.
{"formula": "LaNiF5", "space_group": "C2/c", "property": "magnetic ordering temperature, exchange couplings and magnons", "method": {"name": "r²SCAN+U (U = 2.4 eV on Ni) fit to collinear orders' energies, with a classical Monte Carlo", "program": "The DFT code and UppASD 6.0.2", "known_error": "On oxides and fluorides with a U it was mostly too low, and came within a quarter of the measured ordering temperature for 7 of 9 in our first test but only 1 of 11 in a second, where it gave 0.1 to 2 times the measured one, and it was far too high for a ferromagnetic iodide."}, "notes": ["These values belong to the calculated collinear order, which may well not be the real one, and another order would have others.", "The couplings are from the energies of collinear orders, with the relaxed crystal held. 16 runs were made, in cells of up to 28 atoms. The k-meshes have 24 to 48 points.", "The Curie–Weiss temperature is much rougher than an ordering temperature, and can have the wrong sign where couplings compete.", "A coupling's neighbours are the number of such pairs that an atom of its first site has, on average.", "With the same couplings, quantum spins S would have mean-field and Curie–Weiss temperatures (S + 1)/S times as large as these classical ones.", "With a U the couplings and magnons may still be too strong. Classical spins order too low, which can hide that in the temperature.", "The remaining notes are on the crystal's structure and ground state.", "In our tests on five chlorides and bromides, the gap in r²SCAN with a U was up to 1.5 eV too narrow. We have tested no fluoride, whose gap may be several eV too narrow.", "r²SCAN+U can choose the wrong magnetic order, or give one to a crystal that really has none."], "caution": "Some of these results are doubtful; see the notes after them.", "values": {"neel_temperature_K": null, "mean_field_temperature_K": 44, "curie_weiss_temperature_K": -45, "model_keeps_the_order": true, "magnon_bandwidth_meV": 12, "fastest_magnon_speed_km_per_s": 6.9, "mean_spins_with_what_they_induce_μB": {"Ni": 2.0}, "chief_couplings": [{"pair": "Ni–Ni", "distance_Å": 3.97, "neighbours": 2, "spins": "opposed", "J_meV": -5.64}, {"pair": "Ni–Ni", "distance_Å": 5.73, "neighbours": 6, "spins": "67% opposed", "J_meV": 0.0}, {"pair": "Ni–Ni", "distance_Å": 6.68, "neighbours": 2, "spins": "parallel", "J_meV": -0.07}, {"pair": "Ni–Ni", "distance_Å": 7.77, "neighbours": 4, "spins": "opposed", "J_meV": -0.06}, {"pair": "Ni–Ni", "distance_Å": 7.94, "neighbours": 2, "spins": "parallel", "J_meV": 0.01}]}, "structure": {"cell": {"a": 9.32, "b": 6.682, "c": 7.938, "beta": 115.23}, "sites": [["La", "4e", 0, 0.442, 0.25], ["Ni", "4a", 0, 0, 0], ["F", "4e", 0, 0.0798, 0.25], ["F", "8f", 0.0108, 0.3007, 0.9694], ["F", "8f", 0.2315, 0.022, 0.6181]], "relaxed_in": "r²SCAN+U (U = 2.4 eV on Ni)", "starting_structure": "a calculated one from the Alexandria database"}, "ground_state": {"method": "r²SCAN+U", "program": "dft", "energy_above_hull_meV_per_atom": 108, "magnetic_order": "antiferromagnetic"}, "notes_on_the_results": {"notes": ["They are fitted to E = −Σ J e·e over pairs of unit vectors, so a positive J favours parallel spins. There are 7 couplings, out to 7.9 Å, which take in those of longer bonds. Of the couplings, 1 is too small to tell from none, and taken as none. The fit misses the energies by 0.00 meV per spin, where those energies span 12 meV per spin.", "All of one atom's couplings add up to: Ni +11.4 meV. In such a sum each counts as positive where it favours this order. In the model, parallel spins lie 12 meV per spin above this order, with the structure held.", "This order isn't quite stable in the model, but cooling it in UppASD finds nothing that is lower by a thousandth of its energy.", "In a classical Monte Carlo (UppASD) it orders at 4.0 K, against 44 K in mean field. Its couplings of over a twentieth of the strongest join the spins only into chains. The Monte Carlo's figure then rests on what little holds the order together, and on the shape of the sample that was simulated, so it isn't given as a value. Whether and where the real crystal orders would also depend on quantum fluctuations and on the anisotropy, which is left out.", "The magnons are from linear spin-wave theory without anisotropy. The long waves' speed in the slowest direction couldn't be settled."]}, "run_times": {"this_property": ["r²SCAN+U single point, 2 runs (14 atoms, 48 k-points, spin-polarised): 17 to 21 s each on 4 vCPUs (AMD EPYC).", "r²SCAN+U single point, 14 runs (28 atoms, spin-polarised): from 8 s to 24 s (both of those: 24 k-points) on 16 vCPUs (AMD EPYC), summing to 3.0 min.", "UppASD, classical Heisenberg Monte Carlo temperature scan with the model's ground state and spin waves (2 spins and 16 couplings per cell, supercells of some thousands of spins): 45 s on 16 vCPUs (AMD EPYC).", "Together these used 62 vCPU-minutes."]}}